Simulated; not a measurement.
{"material": "amorphous SiO₂/largely crystalline HfO₂ with an oxide layer of 75% Ge and 25% Zr", "family": "dipole layers between amorphous silica and largely crystalline hafnia", "design": {"dopant": "Zr", "codopant": "Ge", "share": 75}, "added_cations_1e14_per_cm2": {"Ge": 5.44, "Zr": 1.81}, "method": "Learned potentials made this structure. NEP89 quenched the two films, and PET-MAD relaxed them, and then, with every mass set to 25 u, melted the middle of the stack at 5000 K, held it at 3200 K for 4.5 ps, cooled it to 1400 K in 9 ps and then to 100 K, and relaxed it. r²SCAN at 500 eV (PAW, Γ point, dipole correction) then relaxed it for up to 12 steps, towards 0.12 eV/Å. Atoms tagged 0 stayed where the potentials put them, and those tagged 2 moved as one body. The undoped stacks' and crystalline oxides' values were calculated beforehand in the DFT code, with the same PAW files. A threshold shift is the vacuum step of a blank, which is the same stack with a layer of HfO₂, less this stack's.", "check_against_measurements": "This method missed its check: for six elements, differences between mean shifts were 0.32 V off, where 0.25 was allowed and predicting no change gives 0.44. That supports a large change's direction, and not its size. The other quantities are unchecked. No measured shift was compared for Ge. No measured shift was compared for Zr.", "limits": "There is no silicon channel, gate metal or fixed charge, and the layer was put at the interface by hand. The potentials have no explicit long-range electrostatics. PET-MAD's energies favour large dipoles more than r²SCAN's do, so it probably exaggerates differences between layers. The slab's free faces can set its gap. The melt's height is fixed by an assumed volume for each oxide, which the added thickness mostly repeats.", "note": "This is one small glass. Its step scatters from glass to glass by 0.6 to 1.2 V, depending on the layer, so only the mean of many is a prediction. A state's shares are as the DFT code divides it among the atoms, and another division would give other shares.", "zero_of_the_shifts": "The blank only adds HfO₂ to HfO₂, which should shift nothing, yet its vacuum step lies 0.26 ± 0.05 V from that of the stack with no layer, for an unknown cause. So the zero of these shifts is unsure by about that much, and those from the blank were mostly more negative than the measured ones. This layer's mean shift is negative from the blank and positive from the stack with no layer, so the calculation doesn't show which way it moves a threshold.", "threshold_shift_of_all_cells_V": {"mean": -0.076, "standard_error": 0.07, "cells": 124, "mean_from_the_stack_with_no_layer": 0.179}, "r2SCAN": {"vacuum_step_hafnia_less_silica_eV": -0.425, "slab_gap_eV": 3.458, "highest_filled_state_shares": {"Si": 0.0, "O": 0.96, "Hf": 0.04, "Zr": 0.0, "Ge": 0.0}, "lowest_empty_state_shares": {"Si": 0.01, "O": 0.54, "Hf": 0.17, "Zr": 0.05, "Ge": 0.23}, "threshold_shift_V": -1.101, "largest_force_left_eV_per_angstrom": 0.389, "dopants": {"Ge": {"effective_coordination_number": 3.94, "oxygen_bond_angstrom": 1.749, "share_of_its_oxygens_on_Si": 0.1, "share_of_its_oxygens_on_Hf": 0.75}, "Zr": {"effective_coordination_number": 5.89, "oxygen_bond_angstrom": 2.139, "share_of_its_oxygens_on_Si": 0.25, "share_of_its_oxygens_on_Hf": 0.83}}, "Si_O_Si_bridges": 45, "oxygens_on_one_Si": 7, "O_O_bonds": 0}, "structure_from_the_learned_potentials": {"cell_angstrom": [10.5, 10.5, 29.0], "elements": "Si Si O O Si O Si O Si Si O O O O O O Si O O Si O O Si O O O O O Si O O O O Si O O Si Si O O Si O Si Si O O Si Si O O O O O O Si O O O O O O O Si O O Si O Si Si O O Si O O O Hf Hf O Hf Hf O Hf Hf O O O O O O Hf O O O O O O O O O Hf Hf O O O Hf Hf O O O Hf O O O O Hf O Hf O O Hf Hf O Hf Hf Hf Hf O O O O O Hf O Hf O O O O O Hf O O O Hf O O O O Zr O Ge Ge O O O O Zr Ge O O O O Ge Ge O Ge O O", "tags": "101011110001111000100001101100000001100111100011101010011100011000010001112212221112122122111221222121121112122221211122121121211122221121211122111111111111111111111111", "positions_angstrom": [[9.809, 4.846, 10.962], [3.743, 7.962, 6.122], [1.823, 4.562, 14.555], [6.683, 7.696, 8.017], [1.506, 5.371, 13.179], [1.258, 7.875, 9.424], [6.025, 9.711, 11.913], [2.705, 5.618, 9.173], [7.82, 4.75, 7.175], [2.595, 2.684, 7.452], [5.491, 1.182, 6.289], [1.441, 9.654, 12.83], [4.858, 5.714, 12.461], [7.587, 9.638, 12.281], [5.977, 9.925, 10.307], [7.615, 5.301, 8.694], [2.109, 6.927, 8.432], [10.08, 1.79, 8.288], [6.284, 6.699, 10.46], [6.416, 6.373, 8.902], [4.412, 10.348, 8.251], [3.906, 3.559, 7.771], [4.159, 0.345, 6.714], [9.367, 8.466, 13.521], [5.252, 8.323, 12.181], [9.396, 4.462, 7.012], [4.556, 3.057, 12.571], [4.254, 1.378, 10.445], [6.806, 7.455, 6.406], [1.114, 6.364, 7.3], [6.284, 1.548, 8.785], [2.072, 2.208, 8.888], [2.573, 7.153, 5.27], [4.028, 4.717, 8.892], [5.128, 5.672, 8.239], [0.022, 3.565, 10.215], [10.13, 7.748, 9.518], [6.64, 1.864, 7.22], [7.368, 5.939, 6.15], [0.787, 2.001, 13.302], [1.166, 0.71, 12.304], [9.901, 6.197, 10.026], [9.188, 9.318, 12.164], [9.496, 8.738, 6.478], [3.752, 9.564, 5.822], [1.523, 3.654, 6.778], [4.252, 1.53, 12.049], [0.589, 2.161, 9.552], [4.486, 4.186, 10.323], [0.493, 5.216, 5.082], [7.164, 6.712, 13.031], [6.892, 3.44, 6.942], [2.512, 4.713, 12.068], [9.544, 8.254, 8.039], [1.056, 6.641, 5.708], [0.009, 5.107, 12.51], [9.583, 8.712, 10.716], [0.91, 1.073, 10.724], [3.296, 7.754, 7.687], [2.926, 1.389, 6.561], [8.011, 1.134, 6.822], [5.371, 0.517, 12.623], [4.093, 4.448, 11.858], [10.473, 7.84, 5.525], [5.292, 7.533, 5.79], [9.605, 1.288, 6.794], [10.063, 10.273, 6.412], [5.221, 0.545, 9.449], [0.107, 3.94, 6.074], [7.954, 8.522, 5.935], [10.096, 2.412, 5.686], [5.917, 6.859, 12.03], [4.489, 2.188, 15.135], [4.602, 9.777, 17.041], [1.873, 3.943, 22.101], [8.593, 0.442, 23.483], [8.22, 5.136, 13.581], [4.591, 7.448, 21.907], [3.346, 0.444, 23.492], [6.007, 2.194, 22.382], [1.048, 8.681, 15.66], [1.279, 7.536, 19.591], [9.415, 1.706, 14.057], [9.844, 3.946, 21.896], [2.937, 4.518, 19.091], [9.842, 0.445, 21.9], [4.642, 2.198, 23.859], [5.652, 7.461, 16.474], [4.592, 0.448, 21.904], [0.76, 5.694, 22.382], [6.116, 9.236, 14.575], [5.974, 2.332, 20.24], [5.619, 9.605, 19.902], [9.841, 7.446, 21.897], [1.872, 7.446, 22.102], [6.245, 1.099, 16.965], [9.89, 2.197, 23.856], [7.45, 9.195, 23.906], [7.449, 5.69, 23.911], [10.145, 4.02, 19.779], [6.007, 9.194, 22.384], [0.131, 4.305, 17.728], [0.632, 2.169, 20.27], [2.199, 2.195, 23.918], [2.268, 4.989, 17.33], [7.109, 2.096, 18.542], [2.943, 8.506, 19.752], [2.2, 9.195, 23.917], [8.56, 5.187, 19.649], [3.344, 7.444, 23.494], [7.122, 0.444, 22.091], [4.592, 3.952, 21.907], [1.872, 0.444, 22.104], [0.356, 9.266, 20.205], [0.759, 2.194, 22.386], [2.244, 0.67, 15.768], [6.698, 9.315, 18.114], [5.809, 5.496, 20.14], [9.891, 9.191, 23.857], [8.596, 7.441, 23.483], [9.966, 0.58, 19.633], [7.448, 2.192, 23.905], [4.077, 1.448, 17.08], [3.809, 10.188, 20.114], [0.758, 9.194, 22.385], [8.065, 9.41, 14.84], [7.122, 3.944, 22.092], [1.532, 6.798, 17.821], [9.851, 0.148, 15.267], [7.948, 0.21, 18.935], [7.118, 7.442, 22.099], [3.344, 3.944, 23.493], [9.891, 5.692, 23.854], [8.595, 3.942, 23.481], [8.034, 8.974, 16.686], [8.008, 3.158, 13.874], [4.642, 5.695, 23.868], [8.907, 2.464, 19.291], [2.199, 5.695, 23.913], [4.663, 3.889, 19.734], [5.199, 3.084, 17.942], [8.018, 3.038, 16.768], [4.644, 9.197, 23.863], [6.005, 5.692, 22.39], [0.758, 5.701, 20.296], [10.469, 2.73, 15.485], [3.428, 1.16, 18.929], [6.394, 4.734, 14.986], [6.527, 2.5, 15.286], [3.529, 8.415, 14.523], [9.546, 3.93, 16.388], [4.817, 8.768, 15.597], [9.797, 0.343, 12.423], [2.81, 1.203, 12.655], [1.61, 6.956, 13.349], [8.358, 4.601, 11.59], [2.309, 2.561, 14.781], [7.183, 6.049, 19.128], [7.582, 0.89, 14.587], [3.982, 5.396, 16.469], [9.259, 5.271, 15.307], [2.571, 2.992, 16.711], [1.837, 8.501, 14.103], [0.766, 10.315, 16.266], [7.338, 7.736, 19.064], [5.668, 5.701, 16.29], [6.758, 5.306, 17.604], [0.349, 0.165, 17.897]]}, "structure_after_r2SCAN": {"cell_angstrom": [10.5, 10.5, 29.0], "elements": "Si Si O O Si O Si O Si Si O O O O O O Si O O Si O O Si O O O O O Si O O O O Si O O Si Si O O Si O Si Si O O Si Si O O O O O O Si O O O O O O O Si O O Si O Si Si O O Si O O O Hf Hf O Hf Hf O Hf Hf O O O O O O Hf O O O O O O O O O Hf Hf O O O Hf Hf O O O Hf O O O O Hf O Hf O O Hf Hf O Hf Hf Hf Hf O O O O O Hf O Hf O O O O O Hf O O O Hf O O O O Zr O Ge Ge O O O O Zr Ge O O O O Ge Ge O Ge O O", "tags": "101011110001111000100001101100000001100111100011101010011100011000010001112212221112122122111221222121121112122221211122121121211122221121211122111111111111111111111111", "positions_angstrom": [[9.82, 4.803, 10.935], [3.743, 7.962, 6.122], [1.626, 4.48, 14.608], [6.683, 7.696, 8.017], [1.518, 5.226, 13.162], [1.251, 7.87, 9.419], [5.968, 9.61, 11.865], [2.711, 5.624, 9.185], [7.82, 4.75, 7.175], [2.595, 2.684, 7.452], [5.491, 1.182, 6.289], [1.537, 9.537, 12.655], [4.832, 5.64, 12.398], [7.505, 9.443, 12.295], [6.007, 9.894, 10.278], [7.615, 5.301, 8.694], [2.109, 6.927, 8.432], [10.08, 1.79, 8.288], [6.297, 6.692, 10.464], [6.416, 6.373, 8.902], [4.412, 10.348, 8.251], [3.906, 3.559, 7.771], [4.159, 0.345, 6.714], [9.327, 8.246, 13.428], [5.137, 8.262, 12.13], [9.396, 4.462, 7.012], [4.767, 2.927, 12.491], [4.237, 1.289, 10.444], [6.806, 7.455, 6.406], [1.114, 6.364, 7.3], [6.284, 1.548, 8.785], [2.072, 2.208, 8.888], [2.573, 7.153, 5.27], [4.028, 4.717, 8.892], [5.128, 5.672, 8.239], [-0.002, 3.483, 10.217], [10.127, 7.667, 9.474], [6.64, 1.864, 7.22], [7.368, 5.939, 6.15], [0.636, 1.845, 13.124], [1.108, 0.568, 12.178], [9.953, 6.102, 9.929], [9.109, 9.118, 12.107], [9.496, 8.738, 6.478], [3.752, 9.564, 5.822], [1.523, 3.654, 6.778], [4.247, 1.438, 12.046], [0.587, 2.118, 9.536], [4.456, 4.114, 10.299], [0.493, 5.216, 5.082], [7.063, 6.702, 13.08], [6.892, 3.44, 6.942], [2.604, 4.364, 12.267], [9.544, 8.254, 8.039], [1.056, 6.641, 5.708], [0.107, 5.016, 12.389], [9.473, 8.567, 10.648], [0.874, 0.933, 10.61], [3.296, 7.754, 7.687], [2.926, 1.389, 6.561], [8.011, 1.134, 6.822], [5.301, 0.369, 12.631], [4.163, 4.302, 11.867], [10.473, 7.84, 5.525], [5.292, 7.533, 5.79], [9.605, 1.288, 6.794], [10.063, 10.273, 6.412], [5.238, 0.522, 9.441], [0.107, 3.94, 6.074], [7.954, 8.522, 5.935], [10.096, 2.412, 5.686], [5.866, 6.823, 12.02], [4.289, 2.013, 14.924], [4.066, 9.683, 17.133], [1.662, 3.314, 21.758], [8.382, -0.187, 23.14], [7.976, 4.962, 13.524], [4.38, 6.819, 21.564], [3.135, -0.184, 23.149], [5.796, 1.565, 22.039], [0.936, 8.429, 15.375], [1.232, 7.022, 19.399], [9.261, 1.49, 13.916], [9.633, 3.318, 21.553], [2.862, 4.315, 18.727], [9.632, -0.184, 21.557], [4.431, 1.569, 23.516], [5.422, 7.33, 16.669], [4.381, -0.181, 21.561], [0.549, 5.066, 22.039], [5.982, 9.072, 14.787], [5.915, 1.712, 19.873], [5.568, 8.856, 19.618], [9.63, 6.817, 21.554], [1.661, 6.818, 21.759], [6.045, 0.84, 16.653], [9.679, 1.568, 23.513], [7.239, 8.566, 23.563], [7.239, 5.061, 23.568], [10.064, 3.375, 19.443], [5.796, 8.566, 22.041], [0.002, 4.053, 17.473], [0.505, 1.574, 19.97], [1.989, 1.566, 23.575], [2.111, 4.79, 16.981], [7.072, 1.653, 18.225], [2.736, 8.324, 19.591], [1.99, 8.566, 23.574], [8.196, 4.069, 19.256], [3.134, 6.816, 23.151], [6.911, -0.185, 21.748], [4.381, 3.323, 21.564], [1.661, -0.184, 21.761], [0.095, 8.581, 19.866], [0.548, 1.565, 22.043], [2.035, 0.492, 15.454], [6.944, 8.441, 18.121], [5.615, 4.853, 19.828], [9.68, 8.562, 23.514], [8.385, 6.812, 23.14], [9.851, -0.025, 19.325], [7.238, 1.563, 23.562], [3.924, 1.32, 16.873], [3.879, 9.82, 19.548], [0.548, 8.565, 22.042], [7.974, 9.13, 14.763], [6.911, 3.316, 21.749], [1.43, 6.552, 17.554], [9.658, -0.067, 15.212], [7.849, -0.354, 18.68], [6.908, 6.814, 21.756], [3.134, 3.315, 23.15], [9.68, 5.063, 23.51], [8.384, 3.313, 23.138], [8.098, 8.362, 16.497], [7.855, 2.936, 13.658], [4.431, 5.066, 23.525], [9.024, 1.779, 18.621], [1.988, 5.066, 23.57], [4.319, 3.196, 19.407], [5.194, 2.894, 17.628], [7.859, 2.788, 16.466], [4.433, 8.568, 23.52], [5.794, 5.063, 22.047], [0.514, 5.132, 19.942], [10.337, 2.52, 15.275], [3.449, 1.25, 18.864], [6.217, 4.599, 14.759], [6.359, 2.245, 15.052], [3.509, 8.279, 14.531], [9.383, 3.696, 16.18], [4.629, 8.678, 15.766], [9.765, 0.115, 12.329], [2.749, 1.235, 12.592], [1.789, 6.797, 13.143], [8.347, 4.624, 11.54], [2.12, 2.389, 14.576], [7.063, 5.318, 18.957], [7.47, 0.642, 14.433], [3.845, 5.266, 16.118], [9.117, 5.06, 15.121], [2.427, 2.757, 16.529], [1.88, 8.343, 13.916], [0.667, 10.029, 16.032], [7.64, 6.944, 19.072], [5.518, 5.536, 16.124], [6.768, 5.156, 17.241], [0.473, -0.341, 17.72]]}, "run_times": ["melt and quench of 2 cells with the learned potential PET-MAD, 64 runs (168 atoms): 2,061 to 5,232 s each on 4 vCPUs (AMD EPYC, Intel Xeon).", "r²SCAN relaxation, 128 runs (168 atoms): 105 to 713 s each on 16 vCPUs (AMD EPYC, Intel Xeon).", "HSE06 single point, 3 runs (168 atoms): 410 to 518 s each on 16 vCPUs (AMD EPYC)."]}